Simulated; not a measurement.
{"formula": "CuHg2BSe4", "space_group": "I-4", "property": "Seebeck coefficient against doping and temperature", "of": {"carriers": "electrons"}, "method": {"name": "Boltzmann equation at a constant relaxation time, on r²SCAN's bands with spin–orbit coupling", "program": "The DFT code and BoltzTraP2 26.3.1", "known_error": "In our tests on six undoped semimetals at 300 K, it had the wrong sign in four, and missed the measured coefficients by 9 to 177 μV/K. In later tests with the DFT code on ScAs and WSi₂, whose bands overlap by over 1 eV, it had the right signs, and missed their small coefficients by up to 7 μV/K. In our tests on 18 doped crystals with gaps under 1 eV in r²SCAN, it missed 76 measured coefficients by 24 μV/K in the median, and nine in ten by under 100."}, "notes": ["BoltzTraP2 interpolated the bands from 203 k-points that symmetry leaves distinct, and misses further points near the edges by about 2 meV.", "The undoped values hang on the gap, and the coefficient above all on the assumption that electrons and holes have the same relaxation time.", "Each mass is that of one parabolic band with as many electrons and the same conductivity or Seebeck coefficient. Those are of the electrons alone, and count the undoped crystal's own among them.", "The values without an axis are for grains of all orientations side by side.", "While one sign of carrier conducts, the coefficient depends on how the relaxation time changes with energy, and not on its length. The second set of values has scattering in proportion to the density of states, which in doped crystals missed measurements by more, nearly always falling short, and sometimes had the wrong sign.", "Doping only moves the Fermi level in the static crystal's bands, which is crude at 10²¹ per cm³. Phonon drag and polarons are left out, and whether the crystal can be so doped or so heated isn't calculated.", "The remaining notes are on the crystal's structure and ground state.", "r²SCAN puts Cu's and Ag's filled d levels too high, so such a compound's gap is typically 0.6 to 1.1 eV too narrow, and can close."], "caution": "Some of these results are doubtful; see the notes after them.", "values": {"net_doping_per_cm3": [1e+18, 1e+19, 1e+20, 1e+21], "seebeck_coefficient_microvolt_per_K": {"300 K": [-90, -49, null, null], "600 K": [-85, -96, null, null], "900 K": [-94, -118, -136, null]}, "seebeck_coefficient_with_scattering_by_density_of_states_microvolt_per_K": {"300 K": [-14, 0, null, null], "600 K": [-22, -4, null, null], "900 K": [-18, -9, 33, null]}, "seebeck_coefficient_by_axis_microvolt_per_K": {"a": {"300 K": [-89, -49, null, null], "600 K": [-92, -99, null, null], "900 K": [-112, -133, -147, null]}, "c": {"300 K": [-92, -48, null, null], "600 K": [-61, -87, null, null], "900 K": [-31, -62, -71, null]}}, "conductivity_over_relaxation_time_1e18_per_ohm_m_s": {"300 K": [0.58, 2.5, null, null], "600 K": [1.3, 2.4, null, null], "900 K": [2.7, 3.3, 11, null]}, "conductivity_over_relaxation_time_by_axis_1e18_per_ohm_m_s": {"a": {"300 K": [0.68, 2.9, null, null], "600 K": [1.5, 2.8, null, null], "900 K": [3.2, 3.8, 14, null]}, "c": {"300 K": [0.37, 1.8, null, null], "600 K": [0.94, 1.7, null, null], "900 K": [1.9, 2.1, 5.0, null]}}, "undoped_seebeck_coefficient_microvolt_per_K": {"300 K": -87, "600 K": -78, "900 K": -90}, "undoped_seebeck_coefficient_with_scattering_by_density_of_states_microvolt_per_K": {"300 K": -37, "600 K": -25, "900 K": -19}, "undoped_seebeck_coefficient_by_axis_microvolt_per_K": {"a": {"300 K": -92, "600 K": -87, "900 K": -109}, "c": {"300 K": -67, "600 K": -50, "900 K": -26}}, "undoped_conductivity_over_relaxation_time_1e18_per_ohm_m_s": {"300 K": 0.38, "600 K": 1.2, "900 K": 2.7}, "undoped_conductivity_over_relaxation_time_by_axis_1e18_per_ohm_m_s": {"a": {"300 K": 0.45, "600 K": 1.4, "900 K": 3.1}, "c": {"300 K": 0.25, "600 K": 0.89, "900 K": 1.8}}, "undoped_carriers_of_each_sign_per_cm3": {"300 K": 6.5e+17, "600 K": 3.8e+18, "900 K": 1.3e+19}, "fermi_level_above_the_conduction_band_bottom_eV": {"300 K": [0.1, 0.26, null, null], "600 K": [0.15, 0.24, null, null], "900 K": [0.21, 0.25, 0.47, null]}, "conductivity_mass_in_electron_masses": {"300 K": [0.059, 0.11, null, null], "600 K": [0.097, 0.12, null, null], "900 K": [0.15, 0.16, 0.25, null]}, "seebeck_mass_in_electron_masses": {"300 K": [0.04, 0.076, null, null], "600 K": [0.066, 0.089, null, null], "900 K": [0.13, 0.15, 0.39, null]}, "highest_power_factor_over_relaxation_time_1e10_W_per_m_K2_s": {"300 K": 2.4, "600 K": 11, "900 K": 23}, "doping_at_that_power_factor_per_cm3": {"300 K": 7e+19, "600 K": 9e+19, "900 K": 1e+20}, "seebeck_coefficient_at_that_power_factor_microvolt_per_K": {"300 K": -52, "600 K": -102, "900 K": -132}, "gap_of_these_bands_eV": 0.01}, "structure": {"cell": {"a": 5.775, "c": 10.766}, "sites": [["Cu", "2a", 0, 0, 0], ["Hg", "2b", 0, 0, 0.5], ["Hg", "2c", 0, 0.5, 0.25], ["B", "2d", 0, 0.5, 0.75], ["Se", "8g", 0.1837, 0.2766, 0.8656]], "relaxed_in": "r²SCAN", "starting_structure": "a calculated one from the Alexandria database"}, "ground_state": {"method": "r²SCAN", "program": "dft", "energy_above_hull_meV_per_atom": 38, "magnetic_order": "none"}, "notes_on_the_results": {"notes": ["The undoped crystal's own electrons and holes change the coefficient by 10 μV/K or more up to 10¹⁸ per cm³ at 300 K, up to 10¹⁸ at 600 K and up to 10¹⁹ at 900 K, and the second set's often at heavier doping and lower temperature too. Those values hang on the gap, and on giving electrons and holes the same relaxation time. r²SCAN usually makes a gap too narrow.", "The bands have a gap of 0.01 eV, against a gap or overlap of under 0.05 eV without spin–orbit coupling. A narrow gap or an overlap can change much with the method, and these results with it.", "Within 0.3 eV of their bottom, the conduction bands have minima at Γ (one valley).", "If the real crystal has a gap, even HSE06 may leave it too narrow or closed, since the structure was relaxed without one, which can move the bonds that set it.", "A null Seebeck coefficient at one doping is where the Fermi level would lie over 0.5 eV beyond the gap, which wasn't calculated.", "The highest power factor is sought among the dopings of 10¹⁷ to 10²¹ per cm³ that give the coefficient the carriers' own sign, and leave the Fermi level within 0.5 eV of the gap. At 300, 600 and 900 K it is still rising at one of those limits. At 300 K its coefficient is under 100 μV/K in size, so the carriers' own conduction of heat would leave a poor thermoelectric."]}, "run_times": {"this_property": ["r²SCAN+SOC single point with band energies, 4 runs (8 atoms, 300 k-points): from 21 s (bands at 15 k-points) to 50 s (bands at 118 k-points) on 16 vCPUs (AMD EPYC), summing to 2.1 min.", "BoltzTraP2, band interpolation and Boltzmann transport (8 atoms, 10 bands, 203 irreducible k-points): 14 s on 4 vCPUs (AMD EPYC).", "BoltzTraP2, band interpolation and search for valleys (8 atoms, 10 bands, 203 irreducible k-points): 13 s on 4 vCPUs (AMD EPYC).", "Together these used 36 vCPU-minutes."]}}